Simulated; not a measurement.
{"formula": "BaAl2S4", "space_group": "Cccm", "property": "band gap", "method": {"name": "HSE06, without phonons or spin–orbit coupling, but for the values that name the coupling", "program": "dft"}, "values": {"band_gap_eV": 4.8, "gap_type": "direct", "valence_top_at": "Γ", "conduction_bottom_at": "Γ", "least_direct_gap_eV": 4.8, "band_gap_with_spin_orbit_eV": 4.78}, "measured": ["Measured on BaAl2S4 (cubic, Pa-3): band gap 4.1 eV."], "structure": {"cell": {"a": 5.913, "b": 10.923, "c": 10.963}, "sites": [["Ba", "4a", 0, 0, 0.25], ["Al", "8l", 0.0007, 0.2582, 0], ["S", "8k", 0.25, 0.25, 0.1562], ["S", "8l", 0.238, 0.9061, 0]], "relaxed_in": "r²SCAN+rVV10", "starting_structure": "a calculated one from the Alexandria database"}, "ground_state": {"method": "r²SCAN+rVV10", "program": "dft", "energy_above_hull_meV_per_atom": 0, "band_gap_eV": 4.02, "magnetic_order": "none"}, "notes_on_the_results": {"notes": ["The gap with spin–orbit coupling is HSE06's, less the 0.02 eV that the coupling takes from the gap in r²SCAN on this structure."], "on_the_method": {"known_error": "In our tests on crystals other than halides to which it gave 4 to 6 eV, HSE06 missed 14 measured band gaps by 0.4 eV on average, nearly always too narrow, and 28 edges of absorption by as much, either way."}}, "run_times": {"this_property": ["HSE06 single point with band energies (14 atoms, 24 k-points, bands at 3 k-points): 17 s on 16 vCPUs (AMD EPYC).", "r²SCAN single point, 2 runs (14 atoms): 11 s (32 k-points) and 16 s (120 k-points) on 4 vCPUs (AMD EPYC).", "r²SCAN single point with band energies (14 atoms, 32 k-points, bands at 56 k-points): 8 s on 16 vCPUs (AMD EPYC).", "r²SCAN single point with band energies (14 atoms, 32 k-points, bands at 4 k-points): 7 s on 4 vCPUs (AMD EPYC).", "r²SCAN+SOC single point with band energies (14 atoms, 32 k-points, with a search for the band edges over many further k-points): 13 s on 16 vCPUs (AMD EPYC).", "Together these used 12 vCPU-minutes.", "Of these, the runs added for a study of the band edges with spin–orbit coupling (methods run: r²SCAN, r²SCAN+SOC) used 7.9 vCPU-minutes.", "A calculation may also rest on runs that weren't added for it."]}}